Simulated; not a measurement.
{"formula": "La4Sb2TeS", "space_group": "Imma", "property": "Mössbauer parameters", "of": {"nucleus": "121Sb"}, "method": {"name": "r²SCAN+rVV10", "program": "dft", "known_error": "In our tests its isomer shifts missed 16 measured ones by 0.5 mm/s on average, and its quadrupole couplings missed 83 measured ones of various elements, three of them Sb's, by 10% in the median."}, "notes": ["The parameters are for atoms at rest. Velocities are for the γ ray of 37.13 keV. The coupling is eQVzz, for the ground level's tabulated quadrupole moment Q of −543 mb (Stone, IAEA, INDC(NDS)-0833, 2021). A site's number counts its element's sites in the structure's order.", "The isomer shift is against InSb, from the density at the nucleus by a straight line that is fitted to the measured shifts of 16 sites. In our tests that line put InSb itself at +0.47 mm/s, and not at zero. How well it ranks similar crystals hasn't been tested.", "Spin–orbit coupling is left out, which can move the gradients at and beside Sb and Te. In our tests it moved some heavy elements' by next to nothing, and Bi's in Bi₂Se₃ by over half."], "caution": "Some of these results are doubtful; see the notes after them.", "structure": {"cell": {"a": 8.98, "b": 9.006, "c": 12.722}, "sites": [["La", "8h", 0, 0.0041, 0.2571], ["La", "8i", 0.2379, 0.25, 0.4978], ["Sb", "4a", 0, 0, 0], ["Sb", "4c", 0.25, 0.25, 0.25], ["Te", "4d", 0.25, 0.25, 0.75], ["S", "4b", 0, 0, 0.5]], "relaxed_in": "r²SCAN+rVV10", "starting_structure": "a calculated one from the Alexandria database"}, "values": {"sites": {"Sb1": {"isomer_shift_mm_per_s": 1.19, "quadrupole_coupling_mm_per_s": 0.75, "Vzz_1e21_V_per_m2": -1.72, "asymmetry": 0.29, "Vzz_axis": "at 51° to its shortest bond (to La)"}, "Sb2": {"isomer_shift_mm_per_s": 1.14, "quadrupole_coupling_mm_per_s": 0.72, "Vzz_1e21_V_per_m2": -1.63, "asymmetry": 0.06, "Vzz_axis": "at 54° to its shortest bond (to La)"}}, "mean_isomer_shift_mm_per_s": 1.17}, "ground_state": {"method": "r²SCAN+rVV10", "program": "dft", "energy_above_hull_meV_per_atom": 61, "magnetic_order": "none"}, "notes_on_the_results": {"notes": ["At Sb1, a coarser mesh of k-points changes the quadrupole coupling by 0.05 mm/s.", "At Sb2, a coarser mesh of k-points changes the quadrupole coupling by 0.06 mm/s.", "By Löwdin's projections, Sb1's valence shell holds 1.54 s and 3.90 p electrons, of which the p orbital along the axis of Vzz holds 1.30 electrons, and the two across it 1.30 each on average; Sb2's valence shell holds 1.49 s and 3.85 p electrons, of which the p orbital along the axis of Vzz holds 1.28 electrons, and the two across it 1.28 each on average. These counts move charge from anions to cations, so they compare only between sites with like neighbours, and to about 0.03 electron. In our tests an imbalance of under 0.2 electron followed the gradient poorly. In a few test crystals an s electron was worth about −19 mm/s of shift, and a p electron +1."]}, "run_times": {"this_property": ["r²SCAN+rVV10 single point with electric field gradients, 2 runs (16 atoms): 13 s (192 k-points) and 25 s (7×7×7 k-mesh) on 16 vCPUs (AMD EPYC).", "r²SCAN+rVV10 single point (16 atoms, 200 k-points): 61 s on 16 vCPUs (Intel Xeon).", "Together these used 26 vCPU-minutes."]}}